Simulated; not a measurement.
{"formula": "ScVGe", "space_group": "P4/nmm", "property": "Bader charges", "method": {"name": "r²SCAN, with Bader's analysis of the density", "program": "our DFT code", "known_error": "In our tests on over 100 crystals, our DFT code's and VASP's mean charges of an element differed by 0.01 e in the median, and by about 0.3 e at most, in perchlorates, where our DFT code's match a calculation with all the electrons."}, "notes": ["A Bader charge is not an oxidation state: in a salt it's usually smaller, and in an alloy it also counts how the atoms share the space.", "Our own script averages the atoms' charges, and gives any maximum of the density on a bond between two like atoms of a non-metal or metalloid to those atoms.", "Electrons between the atoms, as in an electride, count as an atom's unless the density has a maximum there."], "caution": "The crystal's structure or ground state is in some doubt; see the notes after the results.", "structure": {"origin_choice": 2, "cell": {"a": 3.753, "c": 7.25}, "sites": [["Sc", "2c", 0.25, 0.25, 0.3498], ["V", "2a", 0.75, 0.25, 0], ["Ge", "2c", 0.25, 0.25, 0.7526]], "relaxed_in": "r²SCAN", "starting_structure": "a calculated one from the Alexandria database"}, "values": {"mean_charges_e": {"Sc": 1.48, "V": 0.5, "Ge": -1.97}, "mean_basin_volumes_Å3": {"Sc": 11.9, "V": 13.1, "Ge": 26.1}}, "ground_state": {"method": "r²SCAN", "program": "our DFT code", "energy_above_hull_meV_per_atom": 0, "magnetic_order": "ferromagnetic", "kind_of_order_is_decided_in_this_method": false}, "notes_on_the_results": {"notes": ["The remaining notes are on the crystal's structure and ground state.", "The magnetic order is undecided, since the lowest states are too close to rank with confidence. DFT often gives a metal weak moments that the real one lacks, so this one's may not be real."]}, "run_times": {"this_property": ["Our DFT code, r²SCAN single point with Bader charges (6 atoms, 968 k-points, spin-polarised): 49 s on 4 vCPUs (AMD EPYC)."]}}